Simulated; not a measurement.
{"formula": "CsAgF3", "space_group": "I4/mcm", "property": "surface energy and band edges", "of": {"face": "(1 0 0)", "termination": "F, with CsAgF at 1.47 Å beneath it as cut"}, "method": {"name": "r²SCAN on a slab, with HSE06 for the band edges that are marked so", "program": "dft", "known_error": "Magnets with a gap are untested, and on ten faces of other crystals ionisation energies were on average 0.8 eV too low in r²SCAN and 0.4 eV off in HSE06, and up to 1.7 and 1.1 too low."}, "notes": ["The slab was started in the crystal's magnetic order, and no other was tried at the face.", "The moments are sizes, for each element's outermost atoms, however deep those lie. Each is within a sphere whose radius is about 0.4 of its atom's shortest bond, so a change in that bond at the face changes the value by that alone.", "The cut breaks 21.7 Cs–F (3.14 to 3.23 Å) and 7.2 Ag–F (2.48 Å) bonds per nm², for the two new faces together.", "The slab's atoms weren't shaken in DFT, so any distortion that orders the orbitals at the face may have been missed. In our tests with a U on six faces whose ions have a choice of orbitals, shaking lowered two surface energies, by 12 and 23%.", "The slab is bare and stoichiometric. A learned potential (PET-OMat) chose its cut and starting positions, from which r²SCAN relaxed it, with its middle held. A reconstruction may have been missed.", "The remaining notes are on the crystal's structure and ground state.", "r²SCAN can choose the wrong magnetic order, or give one to a crystal that really has none."], "caution": "The crystal's structure or ground state is in some doubt; see the notes after the results.", "structure": {"cell": {"a": 6.451, "c": 8.585}, "sites": [["Cs", "4a", 0, 0, 0.25], ["Ag", "4d", 0, 0.5, 0], ["F", "4b", 0, 0.5, 0.25], ["F", "8h", 0.2279, 0.7279, 0]], "relaxed_in": "r²SCAN", "starting_structure": "a measured one from the Crystallography Open Database", "slab": {"atoms": 60, "thickness_A": 19.4, "surface_cell": {"a": 6.45, "b": 8.58, "gamma": 90.0}}}, "values": {"surface_energy_J_per_m2": 0.32, "ionisation_energy_eV": 6.53, "electron_affinity_eV": 6.31, "ionisation_energy_hse06_eV": 7.72, "electron_affinity_hse06_eV": 5.75, "gap_at_face_eV": 0.22, "tensile_surface_stress_averaged_over_directions_N_per_m": 0.1, "outer_atoms_move_out_from_slab_middle_A": {"F": -0.2}, "moment_within_spheres_of_topmost_atoms_μB": {"Ag": 0.4}, "their_moment_within_spheres_in_the_crystal_μB": {"Ag": 0.42}}, "ground_state": {"method": "r²SCAN", "program": "dft", "energy_above_hull_meV_per_atom": 0, "magnetic_order": "antiferromagnetic"}, "notes_on_the_results": {"notes": ["The remaining notes are on the crystal's structure and ground state.", "Without a U, the gap in r²SCAN of a compound with moments on an open d shell can be several times too narrow."]}, "run_times": {"this_property": ["The learned potential PET-OMat, first guess at the structure, which DFT may not use (20 atoms): 9 s on 4 vCPUs (AMD EPYC).", "The learned potential PET-OMat, screening and relaxations of candidate slabs, 4 runs: from 41 s (at most 96 atoms, 1 face) to 5.8 min (at most 96 atoms, 8 faces) on 16 vCPUs, summing to 13 min.", "r²SCAN relaxation in a fixed cell, 12 runs (spin-polarised, cell with vacuum): from 57 s (60 atoms, 9 k-points, 4 steps) to 8.4 min (40 atoms, 24 k-points, 5 steps) on 16 vCPUs, summing to 39 min.", "r²SCAN single point, 15 runs (spin-polarised): from 10 s (20 atoms, 128 k-points) to 9.5 min (60 atoms, 54 k-points, cell with vacuum) on 16 vCPUs (AMD EPYC), summing to 41 min.", "r²SCAN single point with band energies, 3 runs (spin-polarised, cell with vacuum): from 2.3 min (60 atoms, 20 k-points, bands at 16 k-points) to 8.9 min (60 atoms, 54 k-points, bands at 17 k-points) on 16 vCPUs (AMD EPYC), summing to 16 min.", "r²SCAN single point with band energies, 2 runs (20 atoms, bands at 1 k-point, spin-polarised): 16 s (32 k-points) and 19 s (64 k-points) on 4 vCPUs (AMD EPYC).", "HSE06 single point with band energies (20 atoms, 32 k-points, bands at 2 k-points, spin-polarised): 50 s on 16 vCPUs (AMD EPYC).", "HSE06 single point, 4 runs (spin-polarised, cell with vacuum): from 1.9 min (40 atoms, 6 k-points) to 6.1 min (40 atoms, 8 k-points) on 16 vCPUs (AMD EPYC), summing to 18 min.", "Together these used 34 vCPU-hours.", "These runs were for 4 cuts of its faces together."]}}